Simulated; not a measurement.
{"formula": "MnInGaF6", "space_group": "P312", "property": "surface energy and band edges", "of": {"face": "(1 0 -1 1)", "terminations": ["F, with F at 0.13 Å and Ga at 0.57 Å beneath it as cut", "F, with F at 0.20 Å and Mn at 0.66 Å beneath it as cut"]}, "method": {"name": "r²SCAN+U (U = 1.7 eV on Mn) on a slab", "program": "dft"}, "notes": ["The cut breaks 4.9 In–F (2.76 Å), 2.5 Ga–F (1.90 Å) and 2.5 Mn–F (2.13 Å) bonds per nm², for the two new faces together.", "The slab's two sides differ, so its energy and stress are their means, and any pair of numbers is in the order of the terminations.", "With a U, the d or f electrons at a face may have several states, and no other was sought.", "The slab is bare and stoichiometric. A learned potential (PET-OMat) chose its cut.", "The remaining notes are on the crystal's structure and ground state.", "In our tests on five chlorides and bromides, the gap in r²SCAN with a U was up to 1.5 eV too narrow. We have tested no fluoride, whose gap may be several eV too narrow.", "r²SCAN+U can choose the wrong magnetic order, or give one to a crystal that really has none."], "caution": "Some of these results are doubtful; see the notes after them.", "values": {"mean_surface_energy_J_per_m2": null, "ionisation_energy_eV": null, "electron_affinity_eV": null}, "structure": {"cell": {"a": 5.434, "c": 5.819}, "sites": [["Mn", "1a", 0, 0, 0], ["In", "1d", "1/3", "2/3", 0.5], ["Ga", "1e", "2/3", "1/3", 0], ["F", "6l", 0.3639, 0.0594, 0.8158]], "relaxed_in": "r²SCAN+U (U = 1.7 eV on Mn)", "starting_structure": "a calculated one from the Alexandria database", "slab": {"atoms": 45, "thickness_A": 18.3, "surface_cell": {"a": 5.43, "b": 7.96, "gamma": 70.0}}}, "ground_state": {"method": "r²SCAN+U", "program": "dft", "energy_above_hull_meV_per_atom": 32, "magnetic_order": "ferromagnetic", "kind_of_order_is_decided_in_this_method": false}, "notes_on_the_results": {"notes": ["As cut, the slab has an electric field inside, from a polar cut or from charge that passes between its sides, and it wasn't relaxed. Another termination of this face needn't have one. Such a field tilts a slab's levels, and makes its energy depend on its thickness. So its figures are unreliable, and none is given as a value.", "The remaining notes are on the crystal's structure and ground state.", "The magnetic order is undecided, since the lowest states are too close to rank with confidence.", "The gap depends on the order: in r²SCAN+U and on the same k-points, another state, with opposed spins and no net moment, has a gap that is 0.21 eV wider."], "on_the_method": {"known_error": "None applies, since it gives no value."}}, "run_times": {"this_property": ["The learned potential PET-OMat, first guess at the structure, which DFT may not use (9 atoms): 10 s on 4 vCPUs (AMD EPYC).", "The learned potential PET-OMat, screening and relaxations of candidate slabs, 4 runs (at most 96 atoms): from 78 s (1 face) to 6.9 min (13 faces) on 16 vCPUs (AMD EPYC), summing to 14 min.", "r²SCAN+U relaxation in a fixed cell, 6 runs (spin-polarised, cell with vacuum): from 49 s (36 atoms, 6 k-points, 6 steps) to 3.5 min (117 atoms, 4 k-points, 7 steps) on 16 vCPUs (AMD EPYC), summing to 12 min.", "r²SCAN+U single point, 15 runs (spin-polarised): from 16 s (18 atoms, 60 k-points) to 7.0 min (144 atoms, 4 k-points, cell with vacuum) on 16 vCPUs (AMD EPYC), summing to 27 min.", "r²SCAN+U single point, 3 runs (spin-polarised): from 19 s (9 atoms, 84 k-points) to 43 s (18 atoms, 40 k-points) on 4 vCPUs (AMD EPYC), summing to 94 s.", "r²SCAN+U single point (144 atoms, 25 k-points, spin-polarised, cell with vacuum): 20 min on 32 vCPUs (AMD EPYC).", "r²SCAN+U single point with band energies, 3 runs (spin-polarised, cell with vacuum): from 1.7 min (54 atoms, 12 k-points, bands at 18 k-points) to 6.3 min (117 atoms, 6 k-points, bands at 12 k-points) on 16 vCPUs (AMD EPYC), summing to 13 min.", "r²SCAN+U single point with band energies (9 atoms, 4×4×4 k-mesh, bands at 1 k-point, spin-polarised): 7 s on 4 vCPUs (AMD EPYC).", "HSE06 single point with band energies (9 atoms, 4×4×4 k-mesh, bands at 2 k-points, spin-polarised): 33 s on 16 vCPUs (AMD EPYC).", "HSE06 single point, 3 runs (spin-polarised, cell with vacuum): from 2.4 min (36 atoms, 6 k-points) to 3.6 min (81 atoms, 2 k-points) on 16 vCPUs (AMD EPYC), summing to 9.4 min.", "Together these used 31 vCPU-hours.", "These runs were for 5 cuts of its faces together."]}}